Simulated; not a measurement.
{"formula": "CuAu7Ga2Sb2", "space_group": "I4/mmm", "property": "electric field gradients and quadrupole couplings", "method": {"name": "r²SCAN", "program": "dft", "known_error": "These runs use's own PAW data, which differ from the ground state's."}, "notes": ["The gradients are for atoms at rest. Vzz is the tensor's principal value of largest size. A coupling is the size of eQVzz/h, for the isotope's tabulated quadrupole moment Q (Stone, IAEA, INDC(NDS)-0833, 2021). A site's number counts its element's sites in the structure's order.", "Spin–orbit coupling is left out, which can move the gradients at and beside Au and Sb. In our tests it moved some heavy elements' by next to nothing, and Bi's in Bi₂Se₃ by over half."], "caution": "Some of these results are doubtful; see the notes after them.", "structure": {"cell": {"a": 3.976, "c": 31.379}, "sites": [["Cu", "2a", 0, 0, 0], ["Au", "2b", 0, 0, 0.5], ["Au", "4e", 0, 0, 0.2998], ["Au", "8g", 0, 0.5, 0.0667], ["Ga", "4e", 0, 0, 0.3788], ["Sb", "4e", 0, 0, 0.2116]], "relaxed_in": "r²SCAN", "starting_structure": "a calculated one from the Alexandria database"}, "values": {"sites": {"Cu": {"Vzz_1e21_V_per_m2": -0.32, "asymmetry": 0.06, "isotope": "63Cu", "quadrupole_coupling_size_MHz": 1.71, "highest_NQR_line_MHz": 0.858}, "Au1": {"Vzz_1e21_V_per_m2": -3.6, "asymmetry": 0.03, "Vzz_axis": "along c", "isotope": "197Au", "quadrupole_coupling_size_MHz": 47.6, "highest_NQR_line_MHz": 23.8}, "Au2": {"Vzz_1e21_V_per_m2": -20.3, "asymmetry": 0.0, "Vzz_axis": "along c (along its bonds to Ga and Sb)", "isotope": "197Au", "quadrupole_coupling_size_MHz": 268, "highest_NQR_line_MHz": 134}, "Au3": {"Vzz_1e21_V_per_m2": 4.18, "asymmetry": 0.43, "Vzz_axis": "along c", "isotope": "197Au", "quadrupole_coupling_size_MHz": 55.2, "highest_NQR_line_MHz": 28.5}, "Ga": {"Vzz_1e21_V_per_m2": -11.4, "asymmetry": 0.0, "isotope": "69Ga", "quadrupole_coupling_size_MHz": 47.2, "highest_NQR_line_MHz": 23.6}, "Sb": {"Vzz_1e21_V_per_m2": -5.33, "asymmetry": 0.02, "isotope": "121Sb", "quadrupole_coupling_size_MHz": 70.0, "highest_NQR_line_MHz": 21.0}}}, "ground_state": {"method": "r²SCAN", "program": "dft", "energy_above_hull_meV_per_atom": 75, "magnetic_order": "none"}, "notes_on_the_results": {"notes": ["At Au1, a coarser mesh of k-points changes the gradient by 6%.", "At Au3, a coarser mesh of k-points changes the gradient by 7%.", "By Löwdin's projections in the DFT code, Au1's d orbitals hold 9.77 electrons, and dxy + dx²−y² − (dxz + dyz)/2 − dz² is +0.01, with z along the axis of Vzz; Au2's d orbitals hold 9.56 electrons, and dxy + dx²−y² − (dxz + dyz)/2 − dz² is +0.05, with z along the axis of Vzz; Au3's d orbitals hold 9.67 electrons, and dxy + dx²−y² − (dxz + dyz)/2 − dz² is −0.01, with z along the axis of Vzz. These counts move charge from anions to cations, so they compare only between sites with like neighbours, and to about 0.03 electron. A positive imbalance makes Vzz more positive, but uneven p orbitals, which aren't counted, often outweigh it.", "The gradient at Au1, Au2 and Au3 is less sure than the known error says. Those of linear gold(I) were 11 to 38% too small, and those of square-planar gold(III) up to 1.9 mm/s off, most of all where the measured one is near zero.", "At Cu, Ga and Sb, a coarser mesh of k-points may change the gradient by up to a quarter, or by 0.04 × 10²¹ V/m² where it is small.", "The remaining notes are on the crystal's structure and ground state.", "The crystal's relaxation began in space group C2/m with 12 atoms in the primitive cell, and ended within 0.03 Å of the higher symmetry of space group I4/mmm."]}, "run_times": {"this_property": ["r²SCAN single point with electric field gradients (12 atoms, 864 k-points): 75 s on 16 vCPUs (Intel Xeon).", "r²SCAN single point with electric field gradients on a coarser k-mesh as a check (12 atoms, 405 k-points): 94 s on 4 vCPUs (Intel Xeon).", "r²SCAN single point (12 atoms, 405 k-points): 31 s on 16 vCPUs (Intel Xeon).", "Together these used 35 vCPU-minutes."]}}